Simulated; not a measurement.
{"formula": "Ru3Rh6Pt2", "space_group": "P-1", "property": "band gap", "method": {"name": "HSE06, without phonons or spin–orbit coupling", "program": "dft", "known_error": "In our tests HSE06 closed several narrow gaps, of up to 0.3 eV, and an optical one of 0.75 eV. A zero can also be false where the real crystal has a lower symmetry."}, "values": {"band_gap_eV": 0.0, "band_gap_with_spin_orbit_eV": null}, "structure": {"cell": {"a": 4.674, "b": 6.046, "c": 6.043, "alpha": 107.63, "beta": 104.98, "gamma": 97.44}, "sites": [["Ru", "1a", 0, 0, 0], ["Ru", "2i", 0.3669, 0.2808, 0.4519], ["Rh", "2i", 0.1824, 0.6416, 0.7278], ["Rh", "2i", 0.2775, 0.4531, 0.0953], ["Rh", "2i", 0.4579, 0.0891, 0.8205], ["Pt", "2i", 0.0905, 0.8173, 0.3617]], "relaxed_in": "r²SCAN", "starting_structure": "a calculated one from the Alexandria database"}, "ground_state": {"method": "r²SCAN", "program": "dft", "energy_above_hull_meV_per_atom": 29, "band_gap_eV": 0.0, "band_gap_with_spin_orbit_eV": 0.0, "magnetic_order": "none"}, "notes_on_the_results": {"notes": ["HSE06 with spin–orbit coupling wasn't run, since so plain a metal would have no gap with it either."]}, "run_times": {"this_property": ["HSE06 single point with band energies (11 atoms, 120 k-points, bands at 15 k-points): 60 s on 16 vCPUs (Intel Xeon)."]}}